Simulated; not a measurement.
{"formula": "WMoSe2S2", "space_group": "P-3m1", "property": "lattice thermal conductivity", "of": {"temperature_K": 300}, "method": {"name": "the phonons' Boltzmann equation with three-phonon, four-phonon and isotope scattering, and wave-like tunnelling between branches, on forces from r²SCAN+rVV10", "program": "The DFT code, phono3py 4.13 and FourPhonon 1.3, with our own scripts for the force constants", "known_error": "In our test of r²SCAN+rVV10 near 300 K on 14 crystals of layers or chains, and none of molecules, it was typically a factor of 1.4 from the measured value, and mostly too high."}, "notes": ["The conductivity is a mean over directions, for the perfect lattice as it is at 0 K, whether or not that survives to this temperature.", "The force constants were fitted to the forces in 90 randomly displaced supercells, with Born charges found by perturbation theory with r²SCAN.", "Across weak bonds the value is the least sure: in three layered crystals, other random supercells moved it by 11 to 24%, and the ratio of the best direction to the worst by up to 37%.", "The strongest bonds set the cubic forces' share, which says little of a loosely held atom.", "The carriers' medians are weighted by the heat that each mode carries, and that of the free path needn't be the product of the other two. These medians follow whichever modes still carry the heat, so more scattering can raise them.", "The carriers' speed along a direction is only its part that way, and the figures that name no direction are of the mean.", "Branches are counted from the lowest at each wavevector.", "The phonons' mesh has 675 wavevectors, and a listed mode's share of the heat is that of all its equivalent wavevectors together. The modes nearest Γ also stand for the longer waves that the mesh misses, so their shares, and those of the lowest frequencies, depend on the mesh.", "The grains' walls are taken to scatter every phonon. The values by axis within one grain include tunnelling.", "The crystal is taken as perfectly ordered, and any mixing of its elements on one kind of site, as in a solid solution, would usually lower the conductivity, and greatly if their masses differ widely.", "An element's sites are numbered in the order in which the structure lists them.", "Wavevectors q are in the reciprocal axes of the conventional cell.", "The values leave out spin–orbit coupling."], "caution": "Some of these results are doubtful; see the notes after them.", "values": {"conductivity_W_per_m_K": 59, "conductivity_by_axis_W_per_m_K": {"a": 87, "b": 87, "c": 1.9}, "isotopically_pure_conductivity_W_per_m_K": 71, "conductivity_in_100_nm_grains_W_per_m_K": 21, "conductivity_by_axis_within_one_100_nm_grain_W_per_m_K": {"a": 31, "b": 31, "c": 0.58}, "frequency_below_which_heat_is_carried_in_100_nm_grains_cm-1": {"50%": 105, "90%": 144}, "percent_of_heat_by_the_lowest_three_branches_in_100_nm_grains": 24, "lattice_thermal_diffusivity_mm2_per_s": 31, "isochoric_heat_capacity_MJ_per_m3_K": 1.89, "heat_carriers": {"median_free_path_nm": 220, "median_speed_km_per_s": 2.9, "median_lifetime_ps": 56, "percent_of_heat_capacity_that_carries_half_the_heat": 5.0}, "heat_carriers_along_the_best_direction": {"median_speed_km_per_s": 2.5, "median_lifetime_ps": 55, "percent_of_heat_capacity_that_carries_half_the_heat": 2.8}, "heat_carriers_along_the_worst_direction": {"median_speed_km_per_s": 1.4, "median_lifetime_ps": 140, "percent_of_heat_capacity_that_carries_half_the_heat": 0.06}, "frequency_below_which_heat_is_carried_cm-1": {"50%": 86, "90%": 133}, "percent_of_heat_by_frequency_cm-1": {"0 to 40": 9, "40 to 60": 21, "60 to 80": 14, "80 to 100": 14, "100 to 120": 18, "120 to 140": 17, "140 to 160": 5, "over 160": 2}, "percent_of_heat_by_branch": {"1": 7, "2": 6, "3": 9, "4": 8, "5": 6, "6": 6, "7 to 36": 58}, "modes_that_carry_the_most_heat": [{"branch": 9, "at": "q = (1/15, 0, 1/3)", "equivalent_wavevectors": 6, "frequency_cm-1": 44, "speed_km_per_s": 5.2, "lifetime_ps": 120, "percent_of_heat": 1.8}, {"branch": 9, "at": "q = (0, 1/15, 1/3)", "equivalent_wavevectors": 6, "frequency_cm-1": 44, "speed_km_per_s": 5.1, "lifetime_ps": 120, "percent_of_heat": 1.6}, {"branch": 9, "at": "q = (1/15, 0, 0)", "equivalent_wavevectors": 6, "frequency_cm-1": 44, "speed_km_per_s": 4.2, "lifetime_ps": 110, "percent_of_heat": 1.4}, {"branch": 10, "at": "q = (0, 1/15, 1/3)", "equivalent_wavevectors": 6, "frequency_cm-1": 46, "speed_km_per_s": 5.1, "lifetime_ps": 95, "percent_of_heat": 0.9}, {"branch": 10, "at": "q = (1/15, 0, 1/3)", "equivalent_wavevectors": 6, "frequency_cm-1": 46, "speed_km_per_s": 5.1, "lifetime_ps": 93, "percent_of_heat": 0.8}, {"branch": 9, "at": "q = (1/15, 2/15, 1/3)", "equivalent_wavevectors": 12, "frequency_cm-1": 105, "speed_km_per_s": 3.8, "lifetime_ps": 69, "percent_of_heat": 0.8}, {"branch": 11, "at": "q = (1/15, 0, 0)", "equivalent_wavevectors": 6, "frequency_cm-1": 48, "speed_km_per_s": 4.8, "lifetime_ps": 86, "percent_of_heat": 0.7}, {"branch": 2, "at": "q = (1/15, 0, 0)", "equivalent_wavevectors": 6, "frequency_cm-1": 27, "speed_km_per_s": 3.3, "lifetime_ps": 120, "percent_of_heat": 0.7}], "heat_capacity_weighted_anharmonic_linewidth_percent_of_frequency": 0.22, "cubic_forces_at_classical_thermal_displacements_percent_of_harmonic": 12, "four_phonon_percent_of_heat_carrying_phonons_scattering": 3, "tunnelling_percent_of_conductivity": 0}, "structure": {"cell": {"a": 3.232, "c": 25.626}, "sites": [["W", "2d", "1/3", "2/3", 0.1209], ["Mo", "2d", "1/3", "2/3", 0.6291], ["Se", "2d", "1/3", "2/3", 0.3052], ["Se", "2d", "1/3", "2/3", 0.4366], ["S", "2d", "1/3", "2/3", 0.8189], ["S", "2d", "1/3", "2/3", 0.9393]], "relaxed_in": "r²SCAN+rVV10", "starting_structure": "a calculated one from the Alexandria database"}, "ground_state": {"method": "r²SCAN+rVV10", "program": "dft", "energy_above_hull_meV_per_atom": 13, "magnetic_order": "none"}, "notes_on_the_results": {"notes": ["The conductivity would be 5% higher without four-phonon scattering, and 23% lower in the relaxation-time approximation.", "Our own correction for the longest sound waves, which phono3py's mesh samples poorly, gives 4% of the conductivity.", "By the fitted force constants, the lowest optical mode at Γ is 17 cm⁻¹, moving the atoms mostly perpendicular to c, with 40% of its kinetic energy on W, 29% on Se (15% on Se1 and 14% on Se2), 17% on Mo and 14% on S; and the lowest mode of the waves that double the cell, at A, is 9 cm⁻¹, moving the atoms mostly perpendicular to c, with 53% of its kinetic energy on Se (27% on Se2 and 26% on Se1), 32% on Mo and 11% on W. Under 40 cm⁻¹ the fit can be off by tens of cm⁻¹, and can hide a weak instability. A mode can be low because its atoms are heavy, so these shares needn't show which atom is held most loosely.", "In its harmonic spectrum, by frozen waves, a mode at Γ or on the zone's boundary is too soft, beside the calculation's noise, to be sure of its frequency or that it's real.", "The remaining notes are on the crystal's structure and ground state.", "The crystal's relaxation began in space group P3m1 with 12 atoms in the primitive cell, and ended within 0.03 Å of the higher symmetry of space group P-3m1.", "At its size, the gap in r²SCAN+rVV10 is typically 20 to 40% too narrow, by our tests, and can be under half the real one."]}, "run_times": {"this_property": ["Drawing of randomly displaced supercells: 1 s on 4 vCPUs (Intel Xeon).", "r²SCAN+rVV10 single point, 94 runs: from 5 s (36 atoms, 10 k-points) to 26 s (60 atoms, 12 k-points) on 16 vCPUs (AMD EPYC), summing to 24 min.", "r²SCAN DFPT permittivity and Born charges with their ground state (12 atoms, 144 k-points, further k-points of its own for the field's response): 37 s on 16 vCPUs (AMD EPYC).", "phono3py and FourPhonon, phonon Boltzmann transport with three-phonon scattering and randomly sampled four-phonon processes, after a fit of force constants to given forces (12 atoms, 675 three-phonon q-points): 5.3 min on 16 vCPUs (AMD EPYC).", "Together these used 7.9 vCPU-hours."]}}